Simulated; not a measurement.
{"formula": "Ca2AgAu2", "space_group": "P4/mbm", "property": "electric field gradients and quadrupole couplings", "method": {"name": "r²SCAN", "program": "dft", "known_error": "These runs use's own PAW data, which differ from the ground state's."}, "notes": ["The gradients are for atoms at rest. Vzz is the tensor's principal value of largest size. A coupling is the size of eQVzz/h, for the isotope's tabulated quadrupole moment Q (Stone, IAEA, INDC(NDS)-0833, 2021).", "Spin–orbit coupling is left out, which can move the gradients at and beside Au. In our tests it moved some heavy elements' by next to nothing, and Bi's in Bi₂Se₃ by over half."], "caution": "Some of these results are doubtful; see the notes after them.", "values": {"sites": {"Ca": {"Vzz_1e21_V_per_m2": 2.06, "asymmetry": 0.35, "isotope": "43Ca", "quadrupole_coupling_size_MHz": 2.03, "highest_NQR_line_MHz": 0.43}, "Ag": {"Vzz_1e21_V_per_m2": 7.53, "asymmetry": 0.0}, "Au": {"Vzz_1e21_V_per_m2": 18.9, "asymmetry": 0.21, "Vzz_axis": "along c", "isotope": "197Au", "quadrupole_coupling_size_MHz": 250, "highest_NQR_line_MHz": 126}}}, "structure": {"cell": {"a": 7.718, "c": 3.968}, "sites": [["Ca", "4g", 0.1721, 0.6721, 0], ["Ag", "2b", 0, 0, 0.5], ["Au", "4h", 0.3705, 0.8705, 0.5]], "relaxed_in": "r²SCAN", "starting_structure": "a calculated one from the Alexandria database"}, "ground_state": {"method": "r²SCAN", "program": "dft", "energy_above_hull_meV_per_atom": 22, "magnetic_order": "none"}, "notes_on_the_results": {"notes": ["By Löwdin's projections in the DFT code, Au's d orbitals hold 9.72 electrons, and dxy + dx²−y² − (dxz + dyz)/2 − dz² is +0.01, with z along the axis of Vzz. These counts move charge from anions to cations, so they compare only between sites with like neighbours, and to about 0.03 electron. A positive imbalance makes Vzz more positive, but uneven p orbitals, which aren't counted, often outweigh it.", "The gradient at Au is less sure than the known error says. Those of linear gold(I) were 11 to 38% too small, and those of square-planar gold(III) up to 1.9 mm/s off, most of all where the measured one is near zero.", "At Ca and Ag, a coarser mesh of k-points may change the gradient by up to a quarter, or by 0.04 × 10²¹ V/m² where it is small."]}, "run_times": {"this_property": ["r²SCAN single point with electric field gradients (10 atoms, 1,664 k-points): 2.5 min on 4 vCPUs (Intel Xeon).", "r²SCAN single point with electric field gradients on a coarser k-mesh as a check (10 atoms, 784 k-points): 80 s on 4 vCPUs (Intel Xeon).", "r²SCAN single point (10 atoms, 400 k-points): 23 s on 4 vCPUs (Intel Xeon).", "Together these used 17 vCPU-minutes."]}}